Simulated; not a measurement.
{"formula": "Ni6AlGe", "space_group": "P4/mmm", "property": "relaxed structure and formation energy", "method": {"name": "r²SCAN", "program": "dft", "known_error": "On magnetic metals in our tests, it missed measured formation enthalpies by 0.08 eV per atom and volumes by 2% on average. Its competing phases and elements may have used any of our builds. Put on one zero, their energies agreed within 0.13 meV per atom in nine of ten, but about one magnetic run in fifty ended in another state."}, "notes": ["A learned potential took the relaxation's first steps, and DFT finished it. No distortion of lower symmetry was looked for, except any that an order of spins or orbitals brings, so the crystal may be unstable against one.", "The hull is built from a list of measured and predicted phases of these elements, in the same method. Most of those were relaxed by a learned potential and then loosely by DFT, which in a few left the potential's cell as it was.", "In our tests the cohesive energies of 22 transition metals missed by 0.4 eV per atom on average, and a compound carries its elements' errors in proportion.", "The states at the Fermi level are averaged over about 0.1 eV.", "A label such as Ni1 counts that element's sites, in the structure's order.", "The formation energy is relative to ferromagnetic fcc Ni, fcc Al and diamond Ge.", "Our list of phases has no other structure of this formula, so none was compared.", "The relaxed crystal is itself among the listed phases, one from the Materials Project."], "caution": "Some of these results are doubtful; see the notes after them.", "values": {"formation_energy_eV_per_atom": -0.335, "energy_above_hull_meV_per_atom": 0, "cohesive_energy_eV_per_atom": 4.76, "band_gap_eV": 0.0, "states_at_fermi_level_per_eV_per_atom": 0.65, "unenhanced_sommerfeld_coefficient_mJ_per_K2_per_mol_of_atoms": 1.52, "density_g_per_cm3": 8.53, "volume_Å3_per_atom": 10.99, "magnetic_order": "ferromagnetic", "kind_of_order_is_decided_in_this_method": true, "net_moment_μB_per_formula_unit": 1.29, "dimensions_of_bonding": 3, "is_polar": false, "nearest_neighbours_Å": {"Ni–Al": 2.49, "Ni–Ge": 2.49, "Ni–Ni": 2.49}, "neighbours": {"Ni1": "4 Al at 2.49 Å and 8 Ni at 2.50 Å [cuboctahedron]", "Ni2": "4 Ge at 2.49 Å and 8 Ni at 2.50 Å [cuboctahedron]", "Ni3": "8 Ni (4 at 2.49 and 4 at 2.50 Å), 2 Ge at 2.50 Å and 2 Al at 2.50 Å [cuboctahedron]", "Al": "12 Ni (4 at 2.49 and 8 at 2.50 Å) [cuboctahedron]", "Ge": "12 Ni (4 at 2.49 and 8 at 2.50 Å) [cuboctahedron]"}, "shortest_distances_of_other_pairs_Å": {"Al–Al": 3.53, "Ge–Ge": 3.53, "Al–Ge": 3.53}, "lowest_mixture_of_other_formulas": [{"formula": "Ni9AlGe2", "space_group": "P4/mmm", "share_of_atoms": 0.75, "formation_energy_eV_per_atom": -0.305, "structure_is_from": "Alexandria"}, {"formula": "Ni3Al", "space_group": "Pm-3m", "share_of_atoms": 0.25, "formation_energy_eV_per_atom": -0.424, "structure_is_from": "the Materials Project"}], "energy_above_that_mixture_meV_per_atom": 0}, "structure": {"cell": {"a": 3.528, "c": 7.066}, "sites": [["Ni", "1a", 0, 0, 0], ["Ni", "1b", 0, 0, 0.5], ["Ni", "4i", 0, 0.5, 0.2501], ["Al", "1c", 0.5, 0.5, 0], ["Ge", "1d", 0.5, 0.5, 0.5]], "relaxed_in": "r²SCAN", "before_relaxation": {"source": "a calculated one from the Materials Project", "space_group": "P4/mmm", "cell": {"a": 3.528, "c": 7.058}, "sites": [["Ni", "1a", 0, 0, 0], ["Ni", "1b", 0, 0, 0.5], ["Ni", "4i", 0, 0.5, 0.2501], ["Al", "1c", 0.5, 0.5, 0], ["Ge", "1d", 0.5, 0.5, 0.5]]}}, "notes_on_the_results": {"notes": ["DFT often gives a metal weak moments that the real one lacks, so this one's may not be real."]}, "run_times": {"relaxation_and_ground_state": ["The learned potential PET-OMat, first guess at the structure, which DFT may not use (8 atoms): 10 s on 4 vCPUs (Intel Xeon).", "r²SCAN single point, 10 runs (8 atoms): from 4 s (486 k-points, light settings) to 24 s (968 k-points, spin-polarised) on 4 vCPUs, summing to 2.0 min.", "r²SCAN relaxation (8 atoms, 432 k-points, spin-polarised, 6 steps): 54 s on 4 vCPUs (AMD EPYC 7R43).", "r²SCAN single point with band energies (8 atoms, 968 k-points, bands at 242 k-points, spin-polarised): 22 s on 4 vCPUs (AMD EPYC 9R45).", "Together these used 14 vCPU-minutes."]}}